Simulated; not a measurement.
{"formula": "CsLa(CO3)2", "space_group": "C2/c", "property": "refractive index and optical absorption", "method": {"name": "r²SCAN by independent particles, moved to HSE06's gap, without excitons, local fields, phonons or spin–orbit coupling", "program": "dft", "known_error": "In our tests on 54 crystals with direct gaps over 1.2 eV, it missed the refractive index measured below the gap by 3% on average, while Abbe numbers were about a quarter too high, and absorption near the edge was often only half the measured."}, "notes": ["Local fields, which are strong in a molecule or a molecular ion, would lower the index most along its bonds, and can halve the birefringence, though they hardly changed a carbonate's. r²SCAN misplaces the f levels of La, so the transitions from or to them are unreliable.", "The onsets share the error of HSE06's gap. In our tests on 19 crystals other than halides to which it gave over 6 eV, HSE06 missed the measured gap, mostly an edge of absorption, by 0.65 eV on average, and was usually too narrow.", "Coordinates of k are in the reciprocal axes of the conventional cell.", "The remaining notes are on the crystal's structure and ground state.", "The gap in r²SCAN is typically 20 to 30% too narrow, by our tests."], "caution": "The crystal's structure or ground state is in some doubt; see the notes after the results.", "values": {"refractive_index_at_long_wavelengths": 1.66, "electronic_permittivity": 2.76, "refractive_index_at_589_nm": 1.68, "refractive_index_at_589_nm_by_polarisation": {"at 20° from c": 1.62, "along b": 1.69, "at 41° from a": 1.72}, "birefringence_at_long_wavelengths": 0.102, "birefringence_at_589_nm": 0.107, "abbe_number": 55, "onset_of_direct_absorption_at_1_per_μm_eV": 6.34, "onset_above_band_gap_eV": 0.26, "onset_of_direct_absorption_at_10_per_μm_eV": 6.82, "direct_absorption_at_589_nm_per_μm": 0, "efficiency_of_an_ideal_solar_cell_0.5_μm_thick_by_direct_absorption_percent": 0.0}, "structure": {"cell": {"a": 9.294, "b": 9.745, "c": 7.517, "beta": 111.71}, "sites": [["Cs", "4e", 0, 0.1088, 0.25], ["La", "4e", 0, 0.604, 0.25], ["C", "8f", 0.2236, 0.3809, 0.2483], ["O", "8f", 0.0896, 0.3838, 0.1069], ["O", "8f", 0.1775, 0.2123, 0.7398], ["O", "8f", 0.2499, 0.0246, 0.6247]], "relaxed_in": "r²SCAN", "starting_structure": "a calculated one from the Alexandria database"}, "ground_state": {"method": "r²SCAN", "program": "dft", "energy_above_hull_meV_per_atom": 7, "magnetic_order": "none"}, "notes_on_the_results": {"notes": ["Every transition is moved up by 1.25 eV, which makes the least direct gap 6.08 eV, as in HSE06. That is also its band gap.", "The transition across r²SCAN's least direct gap, at the zone-boundary point k = (0, 1, 0), is forbidden or nearly so: its Kane energy 2|p|²/m is under 0.01 eV. The first transition at that point whose mean Kane energy is 1 eV or more lies 1.06 eV higher.", "Some polarisation reaches 1 per μm at 6.32 eV, and at 6.41 eV all of them do, a spread of 0.09 eV. The first polarisation lies at 50° from c and the last at 25° from a, 87° apart.", "Up to 13 eV, the mean ε₂, smoothed by 0.1 eV, has peaks of 2.7 at 8.2 eV, 3.0 at 9.1 eV, 2.1 at 10.7 eV and 2.2 at 12.5 eV.", "The remaining notes are on the crystal's structure and ground state.", "The crystal lies 7 meV per atom above another structure of this formula, one built by analogy with a form of CsPrC₂O₆, in space group P-1."]}, "run_times": {"this_property": ["HSE06 single point with band energies (20 atoms, 18 k-points, bands at 4 k-points): 14 s on 16 vCPUs (AMD EPYC).", "r²SCAN single point with independent-particle optics (20 atoms, 48 k-points, 154 bands, k·p interpolation between the k-points): 60 s on 4 vCPUs (AMD EPYC).", "r²SCAN single point with independent-particle optics (20 atoms, 48 k-points, 1 k-point for the optics, 65 empty bands): 22 s on 4 vCPUs (AMD EPYC).", "Together these used 9.2 vCPU-minutes."]}}